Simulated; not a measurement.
{"formula": "CaPdP2O7", "space_group": "Imma", "property": "orbital make-up of the electronic states", "method": {"name": "r²SCAN, with Löwdin's projections of the states", "program": "our DFT code", "known_error": "In our tests on 61 crystals, our DFT code and VASP agreed within 0.05 eV on a centre and 1 point on a share nine times in ten, but another choice of orbitals often changes a share by 10 to 60% of itself, and typically moves a centre by 0.1 eV, or by 0.3 for an early metal's d and 0.7 for a metal's p."}, "notes": ["Our DFT code projects the states on free atoms' orbitals, made orthogonal by Löwdin's method, and our own script averages over energy, so counts and shares are approximate.", "A shell's centre is the mean energy of the middle 80% of its filled states, over all its element's atoms, and its marks are the means around their 10% and 90% points. Its count includes its share of the bonds, so a formally empty shell has one too.", "Energies are from the valence-band top, and states are counted down to −12 eV. A shell may have gaps between its marks, so its centre is a mean and needn't be a level. Weight in a distant band can pull a mark far out, and the centre too.", "The shares of the highest filled and the lowest empty state are means over any states that are degenerate with them. Those within 0.3 eV can differ, since a flatter band nearby can outweigh that state.", "The rest of the states lies in shells that aren't named, such as most elements' outer s, or in no orbital, as between the atoms. Most metals' empty p shells aren't projected on, so their neighbours' counts and shares take in part of that weight.", "The empty d shell of Ca is projected on for the shares, and not for the counts.", "The d shell of Ca is wide enough to take in part of the neighbours' states, so its weight in the filled states can be too high."], "caution": "Some of these results are doubtful; see the notes after them.", "values": {"filled_shells": {"Pd 4d": {"electrons_per_atom": 8.6, "centre_eV": -2.88, "lower_mark_eV": -6.7, "upper_mark_eV": -1.2}, "P 3p": {"electrons_per_atom": 1.1, "centre_eV": -7.45, "lower_mark_eV": -10.6, "upper_mark_eV": -4.2}, "O 2p": {"electrons_per_atom": 5.0, "centre_eV": -5.12, "lower_mark_eV": -8.6, "upper_mark_eV": -2.7}}, "shares_within_0.3_eV_of_the_valence_band_top_percent": {"Pd 4d": 78, "O 2p": 15, "the rest": 6}, "shares_within_0.3_eV_of_the_conduction_band_bottom_percent": {"Pd 4d": 55, "O 2p": 33, "P 3p": 2, "Ca 3d": 1, "the rest": 9}, "shares_of_the_highest_filled_state_percent": {"Pd 4d": 79, "O 2p": 16, "the rest": 6}, "shares_of_the_lowest_empty_state_percent": {"Pd 4d": 56, "O 2p": 29, "P 3p": 3, "Ca 3d": 1, "the rest": 10}}, "structure": {"cell": {"a": 5.874, "b": 12.962, "c": 7.26}, "sites": [["Ca", "4a", 0, 0, 0], ["Pd", "4c", 0.25, 0.25, 0.25], ["P", "8h", 0, 0.1398, 0.5616], ["O", "4e", 0, 0.25, 0.6633], ["O", "8h", 0, 0.0574, 0.7031], ["O", "16j", 0.2191, 0.1374, 0.4434]], "relaxed_in": "r²SCAN", "starting_structure": "a calculated one from the Materials Cloud three-dimensional crystals database, as copied in the data set Massive Atomic Diversity"}, "ground_state": {"method": "r²SCAN", "program": "our DFT code", "energy_above_hull_meV_per_atom": 0, "magnetic_order": "none"}, "notes_on_the_results": {"notes": ["What a shell has below the lowest energy that is counted, as in the 2s bands of N, O and F, is left out, so its count can be short. That limit may run through a band here, so the marks and centres of P 3p may depend on it.", "The remaining notes are on the crystal's structure and ground state.", "In our tests on compounds of Rh, Ir, Pd, Pt or Au with oxygen or a halogen, so narrow a gap in r²SCAN was typically 45 to 65% narrower than HSE06's, which may itself be too wide."]}, "run_times": {"this_property": ["Our DFT code, r²SCAN single point with density of states, 2 runs (22 atoms, 6×6×6 k-mesh, 11×11×11 k-mesh for the density of states): 34 to 46 s each on 16 vCPUs.", "Of these, the runs added for the analysis of the shells used 12 vCPU-minutes.", "Of these, the runs added for the analysis of the band edges used 9.1 vCPU-minutes."]}}